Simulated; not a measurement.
{"formula": "CsCrCl3", "space_group": "C2/c", "property": "band gap", "method": {"name": "HSE06, without phonons or spin–orbit coupling", "program": "dft", "known_error": "In our tests on 44 magnetic insulators of 3d metals, HSE06 missed the measured gap, mostly an edge of absorption, by 0.7 eV on average, and was usually too wide."}, "notes": ["Whether the gap is direct is judged in the zone of the magnetic cell, which is twice as large as the crystal's primitive cell and folds its bands.", "Excitations within a partly filled d shell can absorb light far below this gap.", "The remaining notes are on the crystal's structure and ground state.", "r²SCAN+U+rVV10 can choose the wrong magnetic order, or give one to a crystal that really has none.", "With a U, an order of the d orbitals can distort a crystal far more than it really does."], "values": {"band_gap_eV": 3.29, "gap_type": "indirect", "least_direct_gap_eV": 3.32, "sizes_of_the_largest_moments_within_atomic_spheres_μB": {"Cr": 3.43}}, "measured": ["Measured on CsCrCl3 (phase not stated): ordered moment 3.2 μB (for Cr, neutron diffraction)."], "structure": {"cell": {"a": 7.249, "b": 12.278, "c": 6.157, "beta": 92.73}, "sites": [["Cs", "4e", 0, 0.3366, 0.25], ["Cr", "4a", 0, 0, 0], ["Cl", "4e", 0, 0.8464, 0.25], ["Cl", "8f", 0.2431, 0.0841, 0.218]], "relaxed_in": "r²SCAN+U+rVV10 (U = 1 eV on Cr)", "starting_structure": "a calculated one from the Materials Project"}, "ground_state": {"method": "r²SCAN+U+rVV10", "program": "dft", "energy_above_hull_meV_per_atom": 0, "band_gap_eV": 1.62, "magnetic_order": "antiferromagnetic"}, "notes_on_the_results": {"notes": ["The remaining notes are on the crystal's structure and ground state.", "The crystal's relaxation began in space group C2/m with 10 atoms in the primitive cell, and didn't keep that symmetry."]}, "run_times": {"this_property": ["HSE06 single point with band energies (20 atoms, 18 k-points, bands at 9 k-points, spin-polarised): 90 s on 32 vCPUs (AMD EPYC)."]}}